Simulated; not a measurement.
{"property": "hyperfine couplings of a paramagnetic defect, as ESR and ENDOR would see them", "host": "α-quartz SiO₂", "formula": "SiO2", "defect": "As on a site of Si next to C on a site of O", "symbol": "As_Si–C_O", "charge": 0, "spin_S": "1/2", "method": "Every coupling is calculated by DFT, and not measured, in the plane-wave PAW program VASP 6.6.1 (a patched build), with the tensors as in Szász, Hornos, Marsman and Gali (Phys. Rev. B 88, 075202). Each is under its method's name: the screened hybrid HSE06; DD-PBE0, an unscreened hybrid with a share of 1/ε∞ = 0.417 of exact exchange (with ε∞ from r²SCAN in our DFT code); the meta-GGA r²SCAN; or the GGA PBEsol. With less exact exchange a trapped carrier tends to spread further. The cell has 144 sites, on r²SCAN's lattice from our DFT code, with the Γ point alone, a cutoff of 400 eV and the PAW files As_GW, C, O and Si_GW. The starting structure and the spin came from an earlier search over sites, shapes and spins, in r²SCAN and HSE06 in our DFT code. HSE06 relaxed it at that spin, aiming at forces under 0.05 eV/Å. Each method was then made self-consistent at that one structure and spin, from HSE06's orbitals. The contact term includes VASP's perturbative term for the core's polarisation at C and O, which VASP finds with a GGA's potential in every method. It leaves out the frozen core's polarisation at As and Si. The calculation is scalar-relativistic, with no spin–orbit coupling, and so has no g shift and no orbital term. It has no vibrations either. Nuclear spins, moments and abundances are from EasySpin's table, after Stone (IAEA INDC(NDS)-0658 and 0650).", "lab_check": "For nuclei other than transition-metal guests' own, the method passed its check against 73 measured couplings of 45 centres: HSE06's median error in a coupling's size was 7%, with 65 within 30%. DD-PBE0's was 7%, r²SCAN's 10% and PBEsol's 19%. HSE06's median error in 16 measured quadrupole couplings' sizes was 8%, and 58 of 71 centres had the point group of their source's model. Signs weren't checked, and many of the measured values were read from abstracts or from others' tables. Another 8 measured centres have no finished calculation.", "known_error": "In tests in HSE06 on a few centres, the largest coupling of the atom with the most spin changed by up to 7% in a cell twice as large (5 centres, in SiC, AlN, Si₃N₄ and HfO₂), by up to 3% with a higher cutoff and finer grids (9 centres), and by under 1% when relaxed further (10). In the first two of those tests, weaker couplings changed by up to 11% and 6%. All of those were at the Γ point. For five more centres in smaller cells of InGaZnO₄, In₂O₃ and ZnO, three of them at a mean-value point, the higher cutoff and finer grids changed none by over 4%. In narrower gaps the spin reaches further, and the errors are larger: for Se⁺ in Si, in PBEsol, 512 sites on a mesh changed the nearest Si's coupling by about 20%, and a weaker one by over a factor of two. Each PAW file was tested on a few small radicals or free ions, against all-electron X2C in PySCF in the same functional, with the coupling's operator by our own code. Each isotope below has VASP's error in a for the worst test with s-like spin, and for the worst with pure p or d spin, whose a comes from polarisation alone, where there was such a test. Those errors are percentages of the all-electron HSE06 value, and a positive one lies on the side away from zero. With p or d spin, much of r²SCAN's and PBEsol's difference from HSE06 in a is this error in the core's treatment, so b and the atoms' spins compare the functionals more fairly. The field gradients weren't tested in that way. Quadrupole couplings of B, Zn, Ga, Ge and In may be somewhat off. Searching 61 defects again, with three times the random moves, found a lower state at 7 of their 183 stable charges (4%).", "definitions": "Couplings are for H = S·A·I, with the state's whole spin S, and include the sign of the isotope's magnetic moment. The isotropic part a is the contact term. The axial part b is half of the dipolar principal value of largest size, so an axial tensor has a + 2b along its axis and a − b across it. At g = 2, 28.0 MHz splits a line by 1 mT. Vzz is the electric field gradient's principal value of largest size, and η is |Vxx − Vyy|/|Vzz|. In the methods other than HSE06, b and Vzz are from the principal values whose axes lie nearest to HSE06's. An atom's spin is the net spin, in electrons, of all the space that is nearer to it than to any other atom, so a vacancy's is shared among its neighbours. The parts by angular momentum are those within its PAW sphere, which misses much of a diffuse orbital and can take in some of a neighbour's. Places are in Å from the defect's middle. They and the axes are in the Cartesian frame of the primitive cell below. A small v is a vacancy.", "structure_in_HSE06": {"in_words": "One C lies 0.99 Å from a 2-fold site of O, with 1 O at 1.35 Å, 1 Si at 1.85 Å and 1 As at 1.89 Å. One As lies between the sites, with 2 O at 1.79 to 1.80 Å and 1 C at 1.89 Å. A 4-fold site of Si is empty, 1.30 Å from the C and 1.23 Å from the As. Those two atoms are 1.89 Å apart.", "atoms_as_element_x_y_z_spin": ["C -0.84 0.52 0.19 0.72", "As 0.49 -0.82 0.14 0.02", "O -0.65 1.61 -0.59 0.11", "O 1.88 0.28 0.43 0.03", "O 0.60 -0.78 -1.65 0.02", "Si -2.25 0.35 1.36 0.03"]}, "spin_on_all_atoms_by_element": {"HSE06": {"As": 0.02, "C": 0.72, "O": 0.21, "Si": 0.04}, "DD-PBE0": {"As": 0.02, "C": 0.75, "O": 0.2, "Si": 0.04}, "r²SCAN": {"As": 0.02, "C": 0.72, "O": 0.22, "Si": 0.04}, "PBEsol": {"As": 0.03, "C": 0.67, "O": 0.25, "Si": 0.05}}, "isotopes": {"¹³C": {"I": "1/2", "γ/2π_MHz/T": 10.708, "natural_abundance_percent": 1.07, "tests_on_radicals": {"with s-like spin": {"all_electron_a_in_HSE06_MHz": 288, "VASP's_error_percent": {"HSE06": 1, "r²SCAN": 9, "PBEsol": 5}}, "with pure p spin": {"all_electron_a_in_HSE06_MHz": 83.2, "VASP's_error_percent": {"HSE06": 5, "r²SCAN": 40, "PBEsol": 19}}, "VASP's_error_in_b_in_HSE06_percent": 3}}, "⁷⁵As": {"I": "3/2", "γ/2π_MHz/T": 7.315, "Q_barn": 0.314, "natural_abundance_percent": 100.0, "tests_on_radicals": {"with s-like spin": {"all_electron_a_in_HSE06_MHz": 1127, "VASP's_error_percent": {"HSE06": 2, "r²SCAN": -3, "PBEsol": 3}}, "with pure p spin": {"all_electron_a_in_HSE06_MHz": -25.0, "VASP's_error_percent": {"HSE06": 43, "r²SCAN": 218, "PBEsol": -30}}, "VASP's_error_in_b_in_HSE06_percent": 1}}, "¹⁷O": {"I": "5/2", "γ/2π_MHz/T": -5.774, "Q_barn": -0.0256, "natural_abundance_percent": 0.038, "tests_on_radicals": {"with s-like spin": {"all_electron_a_in_HSE06_MHz": -275, "VASP's_error_percent": {"HSE06": 3, "r²SCAN": 15, "PBEsol": 6}}, "with pure p spin": {"all_electron_a_in_HSE06_MHz": -58.8, "VASP's_error_percent": {"HSE06": 5, "r²SCAN": 69, "PBEsol": 19}}, "VASP's_error_in_b_in_HSE06_percent": 2}}, "²⁹Si": {"I": "1/2", "γ/2π_MHz/T": -8.465, "natural_abundance_percent": 4.6832, "tests_on_radicals": {"with s-like spin": {"all_electron_a_in_HSE06_MHz": -416, "VASP's_error_percent": {"HSE06": 1, "r²SCAN": -5, "PBEsol": 2}}, "with pure p spin": {"all_electron_a_in_HSE06_MHz": -145, "VASP's_error_percent": {"HSE06": 3, "r²SCAN": -15, "PBEsol": 8}}, "VASP's_error_in_b_in_HSE06_percent": -1}}}, "about_the_shells": "No symmetry was imposed on the runs. The approximate point group has those of the crystal's operations that keep the nearby atoms within 0.07 Å (0.2 Å in a flexible network, if its bonds match), and the main spins and their couplings within 15%, in HSE06 or on a mesh if one was run. Spins and tensors are averaged over it, since the supercell and its k-point often have less symmetry than the defect. Where they split like nuclei by more than that, the group found is too low. A shell is the nuclei of one element that lie about as far from the defect's middle and whose principal values match within about 5% of the largest, by symmetry or by chance. Its values are their mean, and its place, neighbours and axis are those of one of them. Only the defect's own atoms, those with the most spin and the most strongly coupled are given, and none that lies nearly as close to the defect's image in the next cell. The values are for one frozen structure, whose spin can be gathered on fewer atoms than ESR finds. A real centre that hops or tunnels between like distortions shows their average, and one on another of the host's sites may differ.", "approximate_point_group": "C1", "shells": [{"nucleus": "¹³C", "count": 1, "role": "the defect's own and the one with the most spin in HSE06", "place_Å": "-0.84 0.52 0.19", "neighbours": "1 O at 1.35 Å, 1 Si at 1.85 Å and 1 As at 1.89 Å", "spin_on_each_atom": {"HSE06": 0.723, "DD-PBE0": 0.749, "r²SCAN": 0.721, "PBEsol": 0.668}, "spin_in_its_sphere_in_HSE06": {"s": 0.024, "p": 0.358}, "isotropic_a_MHz": {"HSE06": 84.7, "DD-PBE0": 101, "r²SCAN": 141, "PBEsol": 57.1}, "core's_part_of_a_in_HSE06_MHz": -78.0, "axial_b_MHz": {"HSE06": 67.2, "DD-PBE0": 68.7, "r²SCAN": 69.4, "PBEsol": 61.6}, "principal_values_in_HSE06_MHz": [219, 19.5, 15.5], "axis_of_b_in_HSE06": "0.53 0.48 0.70"}, {"nucleus": "⁷⁵As", "count": 1, "role": "the defect's own", "place_Å": "0.49 -0.82 0.14", "from_the_nearest_atom_with_the_most_spin_Å": 1.89, "neighbours": "2 O at 1.79 to 1.80 Å and 1 C at 1.89 Å", "spin_on_each_atom": {"HSE06": 0.02, "DD-PBE0": 0.016, "r²SCAN": 0.018, "PBEsol": 0.029}, "spin_in_its_sphere_in_HSE06": {"s": -0.001, "p": -0.012, "d": 0.01}, "isotropic_a_MHz": {"HSE06": -6.22, "DD-PBE0": -7.52, "r²SCAN": -3.83, "PBEsol": -14.0}, "axial_b_MHz": {"HSE06": -16.6, "DD-PBE0": -17.8, "r²SCAN": -18.3, "PBEsol": -15.0}, "principal_values_in_HSE06_MHz": [-39.3, 19.0, 1.68], "axis_of_b_in_HSE06": "-0.59 0.80 -0.10", "quadrupole_coupling_eQVzz/h_MHz": {"HSE06": -301, "DD-PBE0": -315, "r²SCAN": -293, "PBEsol": -277}, "η_in_HSE06": 0.29}, {"nucleus": "¹⁷O", "count": 1, "place_Å": "-0.65 1.61 -0.59", "from_the_nearest_atom_with_the_most_spin_Å": 1.35, "neighbours": "1 C at 1.35 Å and 1 Si at 1.64 Å", "spin_on_each_atom": {"HSE06": 0.112, "DD-PBE0": 0.104, "r²SCAN": 0.111, "PBEsol": 0.126}, "spin_in_its_sphere_in_HSE06": {"s": 0.003, "p": 0.082}, "isotropic_a_MHz": {"HSE06": -26.6, "DD-PBE0": -28.0, "r²SCAN": -38.6, "PBEsol": -21.7}, "core's_part_of_a_in_HSE06_MHz": 14.9, "axial_b_MHz": {"HSE06": -19.9, "DD-PBE0": -19.2, "r²SCAN": -19.2, "PBEsol": -21.0}, "principal_values_in_HSE06_MHz": [-66.5, -7.11, -6.2], "axis_of_b_in_HSE06": "0.52 0.59 0.62", "quadrupole_coupling_eQVzz/h_MHz": {"HSE06": -9.72, "DD-PBE0": -9.96, "r²SCAN": -9.64, "PBEsol": -9.12}, "η_in_HSE06": 0.57}, {"nucleus": "²⁹Si", "count": 1, "place_Å": "-1.21 2.27 -1.97", "from_the_nearest_atom_with_the_most_spin_Å": 2.81, "neighbours": "4 O at 1.60 to 1.64 Å", "spin_on_each_atom": {"HSE06": 0.014, "DD-PBE0": 0.013, "r²SCAN": 0.015, "PBEsol": 0.016}, "spin_in_its_sphere_in_HSE06": {"s": 0.005, "p": 0.007, "d": 0.003}, "isotropic_a_MHz": {"HSE06": -46.3, "DD-PBE0": -43.0, "r²SCAN": -48.4, "PBEsol": -51.6}, "axial_b_MHz": {"HSE06": -3.56, "DD-PBE0": -3.43, "r²SCAN": -3.55, "PBEsol": -3.74}, "principal_values_in_HSE06_MHz": [-53.4, -42.9, -42.6], "axis_of_b_in_HSE06": "-0.19 0.73 -0.66"}, {"nucleus": "²⁹Si", "count": 1, "place_Å": "-2.25 0.35 1.36", "from_the_nearest_atom_with_the_most_spin_Å": 1.85, "neighbours": "3 O at 1.60 to 1.63 Å and 1 C at 1.85 Å", "spin_on_each_atom": {"HSE06": 0.025, "DD-PBE0": 0.023, "r²SCAN": 0.021, "PBEsol": 0.029}, "spin_in_its_sphere_in_HSE06": {"s": -0.005, "p": -0.004, "d": 0.01}, "isotropic_a_MHz": {"HSE06": 48.1, "DD-PBE0": 54.4, "r²SCAN": 51.5, "PBEsol": 38.3}, "axial_b_MHz": {"HSE06": -2.07, "DD-PBE0": -2.13, "r²SCAN": -2.12, "PBEsol": -2.0}, "principal_values_in_HSE06_MHz": [51.5, 48.9, 44.0], "axis_of_b_in_HSE06": "0.47 0.58 0.67"}, {"nucleus": "¹⁷O", "count": 1, "place_Å": "1.88 0.28 0.43", "from_the_nearest_atom_with_the_most_spin_Å": 2.74, "neighbours": "1 Si at 1.61 Å and 1 As at 1.80 Å", "spin_on_each_atom": {"HSE06": 0.029, "DD-PBE0": 0.027, "r²SCAN": 0.032, "PBEsol": 0.035}, "spin_in_its_sphere_in_HSE06": {"s": 0.002, "p": 0.023}, "isotropic_a_MHz": {"HSE06": -14.8, "DD-PBE0": -15.2, "r²SCAN": -16.6, "PBEsol": -14.5}, "core's_part_of_a_in_HSE06_MHz": 3.73, "axial_b_MHz": {"HSE06": -5.26, "DD-PBE0": -4.97, "r²SCAN": -5.89, "PBEsol": -5.89}, "principal_values_in_HSE06_MHz": [-25.3, -10.0, -9.07], "axis_of_b_in_HSE06": "0.92 0.14 -0.35", "quadrupole_coupling_eQVzz/h_MHz": {"HSE06": -6.13, "DD-PBE0": -6.28, "r²SCAN": -5.98, "PBEsol": -5.79}, "η_in_HSE06": 0.49}, {"nucleus": "¹⁷O", "count": 1, "place_Å": "0.60 -0.78 -1.65", "from_the_nearest_atom_with_the_most_spin_Å": 2.67, "neighbours": "1 Si at 1.61 Å and 1 As at 1.79 Å", "spin_on_each_atom": {"HSE06": 0.018, "DD-PBE0": 0.016, "r²SCAN": 0.019, "PBEsol": 0.021}, "spin_in_its_sphere_in_HSE06": {"s": 0.002, "p": 0.013}, "isotropic_a_MHz": {"HSE06": -13.0, "DD-PBE0": -12.9, "r²SCAN": -14.5, "PBEsol": -13.5}, "core's_part_of_a_in_HSE06_MHz": 1.99, "axial_b_MHz": {"HSE06": -3.16, "DD-PBE0": -2.98, "r²SCAN": -3.57, "PBEsol": -3.54}, "principal_values_in_HSE06_MHz": [-19.3, -10.3, -9.49], "axis_of_b_in_HSE06": "0.76 0.14 -0.64", "quadrupole_coupling_eQVzz/h_MHz": {"HSE06": -6.19, "DD-PBE0": -6.34, "r²SCAN": -6.09, "PBEsol": -5.85}, "η_in_HSE06": 0.5}, {"nucleus": "¹⁷O", "count": 1, "place_Å": "-2.06 1.26 2.67", "from_the_nearest_atom_with_the_most_spin_Å": 2.87, "neighbours": "2 Si at 1.60 to 1.61 Å", "spin_on_each_atom": {"HSE06": 0.019, "DD-PBE0": 0.018, "r²SCAN": 0.021, "PBEsol": 0.023}, "spin_in_its_sphere_in_HSE06": {"s": 0.001, "p": 0.014}, "isotropic_a_MHz": {"HSE06": -4.01, "DD-PBE0": -4.52, "r²SCAN": -4.67, "PBEsol": -3.22}, "core's_part_of_a_in_HSE06_MHz": 2.48, "axial_b_MHz": {"HSE06": -3.32, "DD-PBE0": -3.15, "r²SCAN": -3.68, "PBEsol": -3.68}, "principal_values_in_HSE06_MHz": [-10.6, -0.72, -0.67], "axis_of_b_in_HSE06": "0.72 -0.22 -0.66", "quadrupole_coupling_eQVzz/h_MHz": {"HSE06": -4.8, "DD-PBE0": -4.9, "r²SCAN": -4.53, "PBEsol": -4.52}, "η_in_HSE06": 0.29}], "agreement_between_methods": {"about": "Each is against HSE06. The overlap is 1 − Σ|s − s′|/Σ(|s| + |s′|) over all atoms, and is 1 where their spins are the same. The counts and the mean are over the shells above that have a principal value of 5 MHz or more in HSE06, and the mean is of the changes' sizes, in the principal value whose axis lies nearest to that of HSE06's largest.", "DD-PBE0": {"overlap_of_the_atoms'_spins": 0.97, "shells_with_the_same_sign_of_a": "8 of 8", "same_strongest_shell": true, "mean_change_in_the_largest_principal_value_percent": 5}, "r²SCAN": {"overlap_of_the_atoms'_spins": 0.99, "shells_with_the_same_sign_of_a": "8 of 8", "same_strongest_shell": true, "mean_change_in_the_largest_principal_value_percent": 12}, "PBEsol": {"overlap_of_the_atoms'_spins": 0.94, "shells_with_the_same_sign_of_a": "8 of 8", "same_strongest_shell": true, "mean_change_in_the_largest_principal_value_percent": 9}}, "host_crystal": {"space_group": "P3_221", "primitive_cell_Å": ["4.9192 0.0000 0.0000", "-2.4596 4.2602 0.0000", "0.0000 0.0000 5.4160"], "supercell_matrix": [[-2, 1, 0], [-2, -3, 0], [2, 1, 2]], "nearest_image_Å": 13}, "run_times": ["a rough start in PBEsol or PBEsol+U, an HSE06 relaxation, and the couplings in HSE06 and then in the three other methods, in VASP (144 atoms): 4,460 s on 16 vCPUs (AMD EPYC)."]}